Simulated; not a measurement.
{"formula": "VAu6Zn", "space_group": "P4/mmm", "property": "electric field gradients and quadrupole couplings", "method": {"name": "r²SCAN", "program": "dft", "known_error": "In our tests on 74 crystals, none a known magnet or with a U, 83 quadrupole couplings lay typically 10% from the measured ones, but small ones can be far off, and in four salts with nearly degenerate d orbitals Fe's Mössbauer splittings were mostly 1.6 to 3 times too large."}, "notes": ["Spin–orbit coupling is left out, which can move the gradients at and beside Au. In our tests it moved some heavy elements' by next to nothing, and Bi's in Bi₂Se₃ by over half.", "The gradients are those of the magnetic state, whose order, uneven filling of the orbitals or slight distortion can give a site a gradient or an asymmetry that the structure's symmetry forbids. An NQR line leaves out the hyperfine field of that order, which would split it.", "The remaining notes are on the crystal's structure and ground state.", "r²SCAN can give a metal moments that are too large, or that the real one lacks, and can choose the wrong order."], "caution": "Some of these results are doubtful; see the notes after them.", "structure": {"cell": {"a": 4.096, "c": 8.061}, "sites": [["V", "1a", 0, 0, 0], ["Au", "1c", 0.5, 0.5, 0], ["Au", "1d", 0.5, 0.5, 0.5], ["Au", "4i", 0, 0.5, 0.251], ["Zn", "1b", 0, 0, 0.5]], "relaxed_in": "r²SCAN", "starting_structure": "a calculated one from the Alexandria database"}, "values": {"sites": null}, "ground_state": {"method": "r²SCAN", "program": "dft", "energy_above_hull_meV_per_atom": 75, "magnetic_order": "antiferromagnetic"}, "notes_on_the_results": {"notes": ["The gradients are for atoms at rest. Vzz is the tensor's principal value of largest size, in 10²¹ V/m², and η its asymmetry. C_Q is the size of eQVzz/h, for ¹⁹⁷Au, which has spin 3/2 and Q = +547 mb (Stone, IAEA, INDC(NDS)-0833, 2021). A site's number counts its element's sites in the structure's order. None is given as a value, since a gradient at Au didn't settle.", "The gradient at Au1 didn't settle, since its Vzz of about −0.40 changes by 0.20 on a coarser mesh of k-points.", "At Au2, Vzz = −6.85 along c and η = 0, so ¹⁹⁷Au has C_Q = 90.6 MHz and its NQR line at 45.3 MHz.", "At Au3, Vzz = −6.64 at right angles to c and η = 0.28, so ¹⁹⁷Au has C_Q = 87.8 MHz and its NQR line at 44.5 MHz.", "By Löwdin's projections, Au2's d orbitals hold 9.78 electrons, and dxy + dx²−y² − (dxz + dyz)/2 − dz² is 0.00, with z along the axis of Vzz; Au3's d orbitals hold 9.75 electrons, and dxy + dx²−y² − (dxz + dyz)/2 − dz² is −0.01, with z along the axis of Vzz. These counts move charge from anions to cations, so they compare only between sites with like neighbours, and to about 0.03 electron. A positive imbalance makes Vzz more positive, but uneven p orbitals, which aren't counted, often outweigh it.", "Vzz at other sites: V +1.23, Zn −0.04.", "At another element's site that isn't called unsure, a coarser mesh of k-points may change the gradient by up to a quarter, or by 0.04 × 10²¹ V/m² where it is small."]}, "run_times": {"this_property": ["r²SCAN single point with electric field gradients, 2 runs (16 atoms, spin-polarised, 800 eV cutoff): 70 s (392 k-points) and 1.9 min (800 k-points) on 16 vCPUs (AMD EPYC).", "r²SCAN single point (16 atoms, 392 k-points, spin-polarised): 62 s on 16 vCPUs (AMD EPYC).", "Together these used 66 vCPU-minutes."]}}